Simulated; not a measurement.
{"formula": "CuInAt4", "space_group": "I-4", "property": "electric field gradients and quadrupole couplings", "method": {"name": "r²SCAN+rVV10", "program": "dft", "known_error": "In our tests on 74 crystals, 83 quadrupole couplings of various elements lay typically 10% from the measured ones, and within 25% four times in five, though small ones can be far off."}, "notes": ["The gradients are for atoms at rest. Vzz is the tensor's principal value of largest size. A coupling is the size of eQVzz/h, for the isotope's tabulated quadrupole moment Q (Stone, IAEA, INDC(NDS)-0833, 2021).", "Spin–orbit coupling is left out, which can move the gradients at and beside In and At. In our tests it moved some heavy elements' by next to nothing, and Bi's in Bi₂Se₃ by over half.", "We haven't compared a gradient at At with measurement, so the known error doesn't cover it.", "The remaining notes are on the crystal's structure and ground state.", "Nearly all the compounds of At from which the hull is built are copies of like elements' compounds, so a missing competing phase is likelier than usual.", "Spin–orbit coupling, left out unless a result names it, is strong in At. In our r²SCAN tests it raised four astatides' formation energies by 0.2 eV per At atom, lowered KAtF₄'s by as much, and narrowed the astatides' gaps by up to 0.9 eV.", "The ground state's two gaps alone don't show whether spin–orbit coupling has inverted the bands.", "With spin–orbit coupling a gap in r²SCAN+rVV10 is usually too narrow, unless the bands are inverted, so it needn't be nearer the real one than the gap without."], "caution": "The crystal's structure or ground state is in some doubt; see the notes after the results.", "values": {"sites": {"Cu": {"Vzz_1e21_V_per_m2": -0.45, "asymmetry": 0.0, "Vzz_axis": "along c", "isotope": "63Cu", "quadrupole_coupling_size_MHz": 2.42, "highest_NQR_line_MHz": 1.21}, "In": {"Vzz_1e21_V_per_m2": 0.47, "asymmetry": 0.0, "isotope": "115In", "quadrupole_coupling_size_MHz": 8.8, "highest_NQR_line_MHz": 1.47}, "At": {"Vzz_1e21_V_per_m2": 110, "asymmetry": 0.67}}}, "structure": {"cell": {"a": 6.282, "c": 12.231}, "sites": [["Cu", "2a", 0, 0, 0], ["In", "2c", 0, 0.5, 0.25], ["At", "8g", 0.2407, 0.2689, 0.8825]], "relaxed_in": "r²SCAN+rVV10", "starting_structure": "a guess, made by putting other elements into another crystal's structure, with its cell estimated from like compounds, by learned potentials and a fit to DFT's volumes"}, "ground_state": {"method": "r²SCAN+rVV10", "program": "dft", "energy_above_hull_meV_per_atom": 0, "magnetic_order": "none"}, "notes_on_the_results": {"notes": ["By Löwdin's projections, Cu's d orbitals hold 9.90 electrons, and dxy + dx²−y² − (dxz + dyz)/2 − dz² is −0.02, with z along the axis of Vzz. These counts move charge from anions to cations, so they compare only between sites with like neighbours, and to about 0.03 electron. A positive imbalance makes Vzz more positive, but uneven p orbitals, which aren't counted, often outweigh it.", "The remaining notes are on the crystal's structure and ground state.", "At its size, the gap in r²SCAN+rVV10 is typically 20 to 40% too narrow, by our tests, and can be under half the real one."]}, "run_times": {"this_property": ["r²SCAN+rVV10 single point with electric field gradients (6 atoms, 144 k-points): 26 s on 4 vCPUs (AMD EPYC).", "r²SCAN+rVV10 single point (6 atoms, 144 k-points): 30 s on 4 vCPUs (AMD EPYC).", "Together these used 3.7 vCPU-minutes."]}}